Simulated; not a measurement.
{"formula": "CuNi2(SeO3)2Cl2", "space_group": "C2/m", "property": "magnetic ground state among collinear orders", "method": {"name": "r²SCAN+U+rVV10 (U = 2.4 eV on Ni)", "program": "dft", "known_error": "On oxides and halides with a U in our tests, it told rightly whether a magnet has a net moment or is an antiferromagnet in 158 of 184, missed measured ordered moments by 0.3 μB on average, and gave an order to 10 of 11 that really have none. Its competing phases and elements may have used any of our builds. Put on one zero, their energies agreed within 0.13 meV per atom in nine of ten, but about one magnetic run in fifty ended in another state."}, "notes": ["The moments are spins alone, and a site's is that within a sphere whose radius is about 0.4 of its atom's shortest bond.", "A label such as O1 counts that element's sites, in the structure's order.", "r²SCAN binds monovalent Cu in oxides too weakly against divalent Cu and the metal, by about 0.1 eV for each Cu atom in our test against measurement. So it makes Cu₂O unstable against CuO and Cu, though the real one is stable."], "caution": "Some of these results are doubtful; see the notes after them.", "structure": {"cell": {"a": 9.229, "b": 6.391, "c": 6.921, "beta": 116.04}, "sites": [["Cu", "2a", 0, 0, 0], ["Ni", "4i", 0.4737, 0, 0.2197], ["Se", "4i", 0.1458, 0, 0.7235], ["Cl", "4i", 0.3084, 0, 0.4013], ["O", "4i", 0.3458, 0, 0.8857], ["O", "8j", 0.0671, 0.1869, 0.833]], "relaxed_in": "r²SCAN+U+rVV10 (U = 2.4 eV on Ni)", "starting_structure": "a calculated one from the Open Quantum Materials Database"}, "values": {"magnetic_order": "antiferromagnetic", "kind_of_order_is_decided_in_this_method": true, "net_moment_μB_per_formula_unit": 0.0, "site_moments_μB": {"Cu": [0.65, -0.65], "Ni": [1.69, -1.69], "Cl": [0.06, -0.06], "O1": [0.06, -0.06], "O2": [0.04, -0.04]}, "list_of_orders": [{"order": "the ground state's order (spins opposed in none of the Ni–Ni pairs at 3.27 Å, all of the Cu–Ni pairs at 3.59 Å, none of the Ni–Ni pairs at 3.70 Å, none of the Cu–Ni pairs at 3.97 Å and none at 5.44 Å)", "energy_meV_per_magnetic_atom": -28}, {"order": "spins opposed in none of the Ni–Ni pairs at 3.27 Å, all of the Cu–Ni pairs at 3.59 Å, all of the Ni–Ni pairs at 3.70 Å, none of the Cu–Ni pairs at 3.97 Å and all at 5.44 Å", "energy_meV_per_magnetic_atom": -26}, {"order": "spins opposed in none of the Ni–Ni pairs at 3.27 Å, all of the Cu–Ni pairs at 3.59 Å, all of the Ni–Ni pairs at 3.70 Å, all of the Cu–Ni pairs at 3.97 Å and none at 5.44 Å", "energy_meV_per_magnetic_atom": -26}, {"order": "Cu opposed to Ni (spins opposed in none of the Ni–Ni pairs at 3.27 Å, all of the Cu–Ni pairs at 3.59 Å, none of the Ni–Ni pairs at 3.70 Å, all of the Cu–Ni pairs at 3.97 Å and all at 5.44 Å)", "energy_meV_per_magnetic_atom": -24}, {"order": "parallel spins", "energy_meV_per_magnetic_atom": 0}]}, "ground_state": {"method": "r²SCAN+U+rVV10", "program": "dft", "energy_above_hull_meV_per_atom": 28}, "notes_on_the_results": {"notes": ["By their coarse meshes of k-points, the list's energies can be several meV off.", "The crystal's strongest bonds, judged by their lengths, formed layers before its relaxation, and now form a three-dimensional network.", "Spins are parallel out to 3.28 Å, and opposed in all of the Cu–Ni pairs at 3.59 Å and in none of the Ni–Ni pairs at 3.69 Å. The spins form alternating (010) layers, 3.2 Å apart. The pairs that Cl bridges at over 140° are Cu–Cl–Ni at 5.45 Å (167°), all parallel.", "This is the lowest state found from 21 collinear starts. The list's distances and energies, per Cu or Ni atom, are from rougher runs with fewer k-points, on the structure relaxed from parallel spins. With the two compared states relaxed and with the full k-points, this state lies 30 meV per Cu or Ni atom below parallel spins. The list leaves out further states, from −17.6 up.", "The crystal has moments on Cu, which has no U, and in our tests on such compounds the gap in r²SCAN+U+rVV10 was typically a third of HSE06's."]}}